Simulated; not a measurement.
{"formula": "ScTi3Ga3", "space_group": "P6_3/m", "property": "relaxed structure and formation energy", "method": {"name": "r²SCAN", "program": "dft", "known_error": "On alloys and other crystals with few anions or none in our tests, it missed measured formation enthalpies by 0.05 eV per atom and volumes by 1.5% on average. Its competing phases and elements may have used any of our builds. Put on one zero, their energies agreed within 0.13 meV per atom in nine of ten, but about one magnetic run in fifty ended in another state."}, "notes": ["A learned potential took the relaxation's first steps, and DFT finished it. No distortion of lower symmetry was looked for, except any that an order of spins or orbitals brings, so the crystal may be unstable against one.", "The hull is built from a list of measured and predicted phases of these elements, in the same method. Most of those were relaxed by a learned potential and then loosely by DFT, which in a few left the potential's cell as it was.", "In our tests the cohesive energies of 22 transition metals missed by 0.4 eV per atom on average, and a compound carries its elements' errors in proportion.", "The states at the Fermi level are averaged over about 0.1 eV.", "The formation energy is relative to hcp Sc (ferromagnetic in r²SCAN, unlike the real metal; the moments lower that metal by about 40 meV per Sc atom), ω-Ti (lower in r²SCAN than its usual form) and α-Ga.", "Our list of phases has no other structure of this formula, so none was compared."], "structure": {"cell": {"a": 7.875, "c": 4.385}, "sites": [["Sc", "2c", "1/3", "2/3", 0.25], ["Ti", "6h", -0.0007, 0.2232, 0.25], ["Ga", "6h", 0.4537, 0.3806, 0.25]], "relaxed_in": "r²SCAN", "before_relaxation": {"source": "a calculated one from the Alexandria database", "space_group": "P6_3/m", "cell": {"a": 7.908, "c": 4.411}, "sites": [["Sc", "2c", "1/3", "2/3", 0.25], ["Ti", "6h", 0.0008, 0.2226, 0.25], ["Ga", "6h", 0.4543, 0.3798, 0.25]]}}, "values": {"formation_energy_eV_per_atom": -0.448, "energy_above_hull_meV_per_atom": 112, "cohesive_energy_eV_per_atom": 4.25, "band_gap_eV": 0.0, "states_at_fermi_level_per_eV_per_atom": 0.48, "unenhanced_sommerfeld_coefficient_mJ_per_K2_per_mol_of_atoms": 1.13, "density_g_per_cm3": 5.61, "volume_Å3_per_atom": 16.82, "magnetic_order": "none", "dimensions_of_bonding": 3, "is_polar": false, "nearest_neighbours_Å": {"Ti–Ga": 2.61, "Sc–Ga": 2.85}, "neighbours": {"Sc": "9 Ga (3 at 2.85 and 6 at 2.90 Å) and 3 Ti at 3.15 Å [anticuboctahedron]", "Ti": "5 Ga at 2.61 to 3.15 Å, 6 Ti (4 at 2.81 and 2 at 3.05 Å) and 1 Sc at 3.15 Å [anticuboctahedron]", "Ga": "5 Ti at 2.61 to 3.15 Å, 4 Ga (2 at 2.74 and 2 at 3.28 Å) and 3 Sc (1 at 2.85 and 2 at 2.90 Å) [anticuboctahedron]"}, "lowest_mixture_of_other_formulas": [{"formula": "Ti5Ga3", "space_group": "I4/mcm", "share_of_atoms": 0.571, "formation_energy_eV_per_atom": -0.507, "structure_is_from": "the Materials Project"}, {"formula": "ScGa", "space_group": "Cmcm", "share_of_atoms": 0.286, "formation_energy_eV_per_atom": -0.683, "structure_is_from": "the Materials Project"}, {"formula": "TiGa", "space_group": "P4/mmm", "share_of_atoms": 0.143, "formation_energy_eV_per_atom": -0.527, "structure_is_from": "the Materials Project"}], "energy_above_that_mixture_meV_per_atom": 112}, "notes_on_the_results": {"notes": ["No lower state came from starting with parallel or opposed spins."]}, "run_times": {"relaxation_and_ground_state": ["The learned potential PET-MAD, first guess at the structure, which DFT may not use (14 atoms): 10 s on 4 vCPUs (Intel Xeon).", "r²SCAN single point, 3 runs (14 atoms): from 13 s (200 k-points, light settings) to 36 s (54 k-points, spin-polarised) on 4 vCPUs (Intel Xeon), summing to 65 s.", "r²SCAN single point, 9 runs: from 6 s (14 atoms, 200 k-points, spin-polarised, light settings) to 2.3 min (28 atoms, 144 k-points, spin-polarised, light settings) on 16 vCPUs, summing to 4.3 min.", "r²SCAN relaxation (14 atoms, 225 k-points, 6 steps): 18 s on 16 vCPUs (Intel Xeon).", "r²SCAN single point with band energies (14 atoms, 225 k-points, bands at 138 k-points): 27 s on 16 vCPUs (Intel Xeon).", "Together these used 87 vCPU-minutes."]}}